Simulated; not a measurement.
{"molecule": "MoH(CO)", "what": "The cross section and rate for the ionisation of carbonylhydridomolybdenum by electrons, with its polarisability, in the gas", "formula": "CHMoO", "ligands": {"CO": "carbonyl"}, "about": "Each species is calculated as one molecule in vacuum, in its lowest form found. Molecules are chosen to fill series, and some have never been made.", "series": ["The ions of MH(CO), in the gas", "The ions of Mo(CO)X, in the gas", "The ions of MoH(CO)ₙ, in the gas"], "method": {"structure": "The lowest form found of the neutral, a sextet, from starts that the learned potential OrbMol-v2 proposed. It was relaxed in ωB97X-D3(BJ), in PySCF.", "cross_section": "The binary-encounter-Bethe (BEB) model of Kim and Rudd (Phys. Rev. A 50, 3954), a formula with no fitted constant, on the binding and kinetic energies of Hartree–Fock orbitals from PySCF 2.15.1. Those are in def2-TZVP. The level with the largest share (97%) of the orbital that ωB97X-D3(BJ)'s ion lacks is moved to ωB97M-V's vertical ionisation energy, as is any that lies above that, and the others keep Hartree–Fock's energies, which are often too deep. The rates depend strongly on those levels, so they're rougher than the peak. It's the total over all the ions that a collision gives, but leaves out excitation followed by autoionisation. Orbitals of like energies are listed together. Atoms beyond Ne have that basis uncontracted, and SBKJC core potentials, after Huo and Kim (Chem. Phys. Lett. 319, 576). Ionisation from those cores is left out.", "on_G₀W₀'s_levels": "The same sum, on ωB97X-D3(BJ)'s orbitals in that basis, with their binding energies from PySCF's G₀W₀ (density-fitted, by analytic continuation), and with no level moved. Each estimates a band of the photoelectron spectrum, without spin–orbit coupling, though beyond about 20 eV a real band often breaks up into satellites. Levels that DFT puts deeper than 40 eV only keep DFT's energies, and are marked so. A level's make-up is Löwdin's, in the free atoms' orbitals. Each spin has levels of its own, which only roughly stand for the ion's multiplets.", "dipole_and_polarisability": "ωB97M-V without its VV10 term, in PySCF, with all electrons in x2c-TZVPPall and diffuse functions. The polarisability is the electronic part alone, from the dipole in small static fields."}, "checks_against_measurements": ["On 1 measured peak cross section of a transition metal's compound, BEB on Hartree–Fock's levels is off by 0.30 Å² (2.0%), but that is too few to judge. BEB on G₀W₀'s levels is off by 9.7%.", "The rates, and the cross sections away from the peak, aren't checked.", "On 23 measured first photoelectron bands of transition metals' compounds (mostly closed shells), G₀W₀ is off by a mean of 0.25 eV (2.6%) and at most 0.7 eV, which passes the limit of 5% that was set beforehand. Their deeper levels aren't checked.", "On 16 measured polarisabilities (of hydrides, halides, three metallocenes and OsO4), ωB97M-V is off by a mean of 0.31 Å³ (3.6%), which passes the limit of 6% that was set beforehand, as do its trends. It had no case like this one, so this counts as unchecked."], "vertical_ionisation_energy_eV": {"ωB97M-V": 7.83, "PBE0-D3(BJ)": 8.04, "r²SCAN-D4": 8.21, "B2GP-PLYP-D3(BJ)": 7.91, "CCSD(T)": 8.0}, "Hartree–Fock_orbitals_[binding_eV,kinetic_eV,electrons]": [[8.1, 21.0, 1, "moved to the ionisation energy"], [9.9, 16.6, 1], [10.1, 48.6, 2], [10.3, 29.5, 1], [10.5, 52.0, 2], [17.7, 46.0, 1], [18.0, 52.1, 2], [18.4, 44.3, 1], [18.8, 54.9, 2], [22.9, 70.7, 2], [42.3, 78.3, 2], [45.3, 50.9, 3], [52.7, 49.2, 3], [77.5, 33.1, 1], [83.1, 32.2, 1], [310.5, 436.2, 2], [563.3, 794.4, 2]], "BEB_cross_section_Å²": {"8 eV": 0.0253, "10 eV": 0.346, "12 eV": 1.25, "15 eV": 2.56, "20 eV": 4.26, "30 eV": 6.59, "50 eV": 8.26, "70 eV": 8.59, "100 eV": 8.34, "200 eV": 6.69, "500 eV": 3.99, "1000 eV": 2.44}, "its_peak": {"eV": 72, "Å²": 8.59}, "BEB_rate_coefficient_for_Maxwellian_electrons_m³_per_s": {"kT = 2 eV": {"value": 6e-16, "with_the_methods'_highest_and_lowest_ionisation_energies": [5.2e-16, 6e-16]}, "kT = 3 eV": {"value": 3.6e-15, "with_the_methods'_highest_and_lowest_ionisation_energies": [3.3e-15, 3.6e-15]}, "kT = 5 eV": {"value": 1.8e-14, "with_the_methods'_highest_and_lowest_ionisation_energies": [1.7e-14, 1.8e-14]}, "kT = 10 eV": {"value": 7.3e-14, "with_the_methods'_highest_and_lowest_ionisation_energies": [7.1e-14, 7.3e-14]}}, "on_G₀W₀'s_levels": {"G₀W₀_levels_[binding_eV,kinetic_eV,electrons,make-up]": [[8.1, 25.1, 1, "50% Mo 5s, 35% Mo 4d"], [9.0, 50.4, 4, "92% Mo 4d"], [9.4, 19.1, 1, "72% H 1s"], [9.8, 27.3, 1, "55% H 1s, 30% Mo 4d"], [15.6, 46.1, 1, "33% C 2s, 28% C 2p"], [16.2, 46.6, 1, "28% C 2s, 27% C 2p"], [16.7, 53.9, 2, "68% O 2p, 29% C 2p"], [17.1, 54.9, 2, "69% O 2p, 28% C 2p"], [19.9, 70.1, 2, "55% O 2p, 20% O 2s"], [36.1, 79.4, 2, "57% O 2s"], [42.7, 50.6, 3, "99% Mo 4p", "DFT's"], [46.0, 49.9, 3, "99% Mo 4p", "DFT's"], [70.1, 33.2, 1, "98% Mo 4s", "DFT's"], [72.9, 33.0, 1, "98% Mo 4s", "DFT's"], [283.6, 435.4, 2, "99% C 1s", "DFT's"], [526.2, 793.7, 2, "100% O 1s", "DFT's"]], "BEB_cross_section_Å²": {"10 eV": 0.584, "12 eV": 1.71, "15 eV": 3.16, "20 eV": 5.15, "30 eV": 7.74, "50 eV": 9.53, "70 eV": 9.86, "100 eV": 9.52, "200 eV": 7.58, "500 eV": 4.49, "1000 eV": 2.74}, "its_peak": {"eV": 70, "Å²": 9.86}, "BEB_rate_coefficient_for_Maxwellian_electrons_m³_per_s": {"kT = 2 eV": 7.7e-16, "kT = 3 eV": 4.5e-15, "kT = 5 eV": 2.2e-14, "kT = 10 eV": 8.7e-14}, "agreement": "Its first level, at 8.12 eV, is 4% above ωB97M-V's vertical ionisation energy. Its peak is 15% above that on Hartree–Fock's levels, and its rate at kT = 3 eV is 27% above theirs."}, "in_ωB97M-V": {"dipole_moment_D": 2.89, "mean_polarisability_Å³": 11.0}, "atoms_in_ωB97X-D3(BJ)_Å": "Mo 0.000 0.000 0.000; H -0.448 1.221 -1.256; C 0.540 -1.462 1.500; O 0.825 -2.227 2.286", "run_times": ["ωB97X-D3(BJ) relaxations of a neutral species, with its vibrations, and its single points in four functionals and with spin–orbit coupling, and its ions at that structure, its Hartree–Fock orbitals and its dipole in small fields, in PySCF (4 atoms): 424 s on 4 vCPUs (AMD EPYC).", "ωB97X-D3(BJ) single points of a neutral and its cation, with the neutral's Hartree–Fock orbitals and G0W0 levels, in PySCF (4 atoms): 25 s on 4 vCPUs (Intel Xeon)."]}